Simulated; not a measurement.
{"formula": "C15H11Cl2NO2", "space_group": "P-1", "property": "spin–orbit splittings at the band edges", "method": {"name": "r²SCAN with spin–orbit coupling", "program": "dft", "known_error": "In our tests on 11 semiconductors with no atom heavier than tellurium, r²SCAN's split-off energies were typically 5% under the measured ones (in Carrier and Wei, arXiv:cond-mat/0403409), while its gaps are usually too narrow, and its spin splittings have had only one test against measurement (Sakano et al., arXiv:1205.3005)."}, "notes": ["The bands, and so the gap, were made self-consistent with spin–orbit coupling, with no atom moved.", "The crystal has an inversion, which with time reversal keeps every level twofold, so no band's spins are split.", "Coordinates of k are in the reciprocal axes of the conventional cell.", "The remaining notes are on the crystal's structure and ground state.", "In a crystal of molecules, the gap in r²SCAN+rVV10 was typically 35 to 45% narrower than by G₀W₀ in our tests."], "structure": {"cell": {"a": 5.932, "b": 9.845, "c": 11.604, "alpha": 83.22, "beta": 77.62, "gamma": 81.85}, "sites": [["C", "2i", 0.0122, 0.1034, 0.2647], ["C", "2i", 0.0281, 0.5661, 0.3473], ["C", "2i", 0.0701, 0.2203, 0.1855], ["C", "2i", 0.0808, 0.1996, 0.7265], ["C", "2i", 0.0977, 0.6659, 0.8215], ["C", "2i", 0.1043, 0.8417, 0.3122], ["C", "2i", 0.1148, 0.338, 0.7109], ["C", "2i", 0.1825, 0.9798, 0.2748], ["C", "2i", 0.2066, 0.6082, 0.3904], ["C", "2i", 0.2086, 0.8932, 0.6623], ["C", "2i", 0.2475, 0.7448, 0.3709], ["C", "2i", 0.3165, 0.6651, 0.7491], ["C", "2i", 0.3692, 0.7775, 0.6685], ["C", "2i", 0.372, 0.3036, 0.0207], ["C", "2i", 0.3785, 0.7296, 0.0429], ["H", "2i", -0.0013, 0.5417, 0.6408], ["H", "2i", 0.0575, 0.578, 0.8836], ["H", "2i", 0.1918, 0.1255, 0.7726], ["H", "2i", 0.2515, 0.371, 0.746], ["H", "2i", 0.2535, 0.9809, 0.6002], ["H", "2i", 0.3153, 0.5333, 0.4373], ["H", "2i", 0.279, 0.6494, 0.0299], ["H", "2i", 0.3922, 0.7782, 0.3988], ["H", "2i", 0.3781, 0.7281, 0.137], ["H", "2i", 0.405, 0.1342, 0.1377], ["H", "2i", 0.4454, 0.5762, 0.7559], ["O", "2i", 0.2622, 0.4078, 0.9824], ["O", "2i", 0.3935, 0.987, 0.2494], ["N", "2i", 0.2922, 0.2162, 0.1151], ["Cl", "2i", 0.2321, 0.8924, 0.9981], ["Cl", "2i", 0.3599, 0.2273, 0.4259]], "relaxed_in": "r²SCAN+rVV10", "starting_structure": "a measured one from the Crystallography Open Database"}, "values": {"r²SCAN_gap_without_the_coupling_eV": 2.44, "r²SCAN_gap_with_the_coupling_eV": 2.44, "valence_top_at": "zone-boundary point k = (0, 0, 0.5)", "conduction_bottom_at": "zone-boundary point k = (0.5, 0, 0)", "valence_spin_splitting_meV": 0, "valence_spin_splitting_coefficient_α_eV_Å": 0, "conduction_spin_splitting_meV": 0, "conduction_spin_splitting_coefficient_α_eV_Å": 0}, "ground_state": {"method": "r²SCAN+rVV10", "program": "dft", "energy_above_hull_meV_per_atom": 260, "magnetic_order": "none"}, "notes_on_the_results": {"notes": ["Without the coupling, neither edge is a threefold level that lies clear of the other bands, so no split-off energy is given.", "The remaining notes are on the crystal's structure and ground state.", "Its volume ends 7% smaller than in the measured structure from which it began. The calculation leaves out thermal and zero-point expansion."]}, "run_times": {"this_property": ["r²SCAN single point, 2 runs (62 atoms): 10 s (16 k-points) and 36 s (72 k-points) on 16 vCPUs (Intel Xeon).", "r²SCAN single point with band energies, 2 runs (62 atoms, 16 k-points): 23 s (bands at 45 k-points) and 60 s (bands at 87 k-points) on 16 vCPUs (Intel Xeon).", "r²SCAN+SOC single point with band energies (62 atoms, 16 k-points, with a search for the band edges over many further k-points): 41 s on 16 vCPUs (Intel Xeon).", "Together these used 45 vCPU-minutes."]}}